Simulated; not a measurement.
{"formula": "AgVP2Se6", "space_group": "P1", "property": "piezoelectric response", "method": {"name": "r²SCAN+rVV10, from the Berry phases and stresses of strained cells, the Born charges and the vibrations at Γ, at 0 K, with those charges from Berry phases, and with the electronic permittivity in HSE06, in its magnetic order", "program": "dft", "known_error": "In our tests of r²SCAN on three crystals like wurtzite, d₃₃ was 2 to 20% from the measured one, and a soft crystal's coefficients, or those whose electrons' and atoms' parts largely cancel, can be much further off; none of those tests was on a magnet."}, "notes": ["Perturbation theory here doesn't take r²SCAN with spin, so the electronic permittivity, on which k² and g rest in part, is HSE06's. In our tests HSE06's electronic permittivity was 5% below the measured one in MnO, and 7 to 25% below PBEsol+U's in four oxides.", "The coefficients are the independent ones of one domain, in Voigt's notation, with x along a and y in the plane of a and b. e is for a held strain, and d for a free crystal.", "The remaining notes are on the crystal's structure and ground state.", "Without a U, the gap in r²SCAN+rVV10 of a compound with moments on an open d shell can be several times too narrow.", "r²SCAN+rVV10 can choose the wrong magnetic order, or give one to a crystal that really has none."], "caution": "The crystal's structure or ground state is in some doubt; see the notes after the results.", "values": {"largest_longitudinal_e_C_per_m2": 0.19, "largest_longitudinal_d_pC_per_N": 3.2, "largest_shear_d_pC_per_N": 6.0, "size_of_hydrostatic_d_pC_per_N": 1.4, "largest_longitudinal_g_mV_m_per_N": 30.1, "largest_thickness_coupling_k2_percent": 0.4, "largest_shear_thickness_coupling_k2_percent": 0.7, "largest_clamped_film_e31f_C_per_m2": 0.21, "largest_harvesting_figure_GPa": 0.4, "e_C_per_m2": {"e11": -0.06, "e12": -0.05, "e13": -0.01, "e14": 0.01, "e15": -0.02, "e16": -0.13, "e21": -0.16, "e22": 0.11, "e23": 0.02, "e24": 0.01, "e25": -0.01, "e26": 0.01, "e31": -0.02, "e32": 0.0, "e33": -0.03, "e34": -0.03, "e35": 0.0, "e36": 0.01}, "d_pC_per_N": {"d11": -0.6, "d12": -0.2, "d13": -0.1, "d14": 2.0, "d15": -1.9, "d16": -5.1, "d21": -2.8, "d22": 2.2, "d23": 0.8, "d24": 1.2, "d25": -1.9, "d26": 0.0, "d31": -0.2, "d32": 0.2, "d33": -1.0, "d34": -3.3, "d35": 0.3, "d36": 0.3}}, "structure": {"cell": {"a": 6.313, "b": 6.318, "c": 7.022, "alpha": 81.91, "beta": 73.29, "gamma": 60.95}, "sites": [["Ag", "1a", 0, 0, 0], ["V", "1a", 0.6994, 0.7005, 0.9998], ["P", "1a", 0.3044, 0.3454, 0.1645], ["P", "1a", 0.3992, 0.3553, 0.8364], ["Se", "1a", 0.08, 0.3854, 0.7493], ["Se", "1a", 0.3068, 0.9992, 0.2553], ["Se", "1a", 0.4654, 0.6709, 0.7554], ["Se", "1a", 0.5928, 0.3883, 0.2455], ["Se", "1a", 0.7404, 0.0046, 0.7371], ["Se", "1a", 0.9214, 0.657, 0.2596]], "relaxed_in": "r²SCAN+rVV10", "starting_structure": "a measured one from the Crystallography Open Database"}, "ground_state": {"method": "r²SCAN+rVV10", "program": "dft", "energy_above_hull_meV_per_atom": 0, "magnetic_order": "ferromagnetic", "kind_of_order_is_decided_in_this_method": false}, "notes_on_the_results": {"notes": ["Elastic constants, with the atoms free and no field: C₁₁ = 90.4, C₁₂ = 37.3, C₁₃ = 8.3, C₂₂ = 94.1, C₂₃ = 9.6, C₃₃ = 32.6, C₄₄ = 8.5, C₅₅ = 8.0 and C₆₆ = 25.6 GPa, among others.", "The longitudinal e is largest in size along (x, y, z) = (0.87, 0.48, 0.05), at −0.19 C/m². Of that, −0.30 comes from the electrons with the atoms held, and +0.11 from the atoms' shifts, to which the vibration at 145 cm⁻¹ (86% Se, by kinetic energy) gives +0.11.", "A plate's most nearly longitudinal thickness vibration has a coupling k² of up to 0.4%, with the plate's normal along (x, y, z) = (0.86, 0.48, 0.17). Along it, the static permittivity with the cell held is 12.0, and the stiffness against stretching is 84 GPa. A shear thickness vibration's k² is up to 0.7%, with the normal along (x, y, z) = (0.51, 0.83, 0.24). Its motion is along (x, y, z) = (0.87, −0.49, −0.03), with an e of 0.13 C/m² in size and a stiffness at zero field of 25.1 GPa. The static permittivity along that normal is 11.7.", "In a film that its substrate holds in the plane, the transverse coefficient e₃₁,f, which is the charge on its faces for a stretch in the plane, is up to 0.21 C/m² in size, with the film's normal along (x, y, z) = (0.04, 0.99, 0.11). With that normal, e₃₁,f is −0.21 C/m² for a stretch along (x, y, z) = (1.00, −0.05, 0.06), against 0.00 for one across that. Of the −0.21, −0.30 comes from the electrons with the atoms held, and +0.09 from the atoms' shifts, to which the vibration at 446 cm⁻¹ (84% P and 15% Se, by kinetic energy) gives +0.10. The harvesting figure e₃₁,f²/ε is up to 0.4 GPa, with the normal along (x, y, z) = (0.04, 0.97, 0.25), where e₃₁,f is 0.20 C/m² in size and the film's relative permittivity is 11.8.", "In size, the largest longitudinal d is 3.2 pC/N, along (x, y, z) = (0.87, 0.47, 0.15). The largest voltage coefficient g of a plate with electrodes on its faces, which is d over the free crystal's permittivity, both along its normal, is 30.1 mV m/N, along (x, y, z) = (0.85, 0.45, 0.28). The largest shear coefficient of any cut is 6.0 pC/N in size, with the field along (x, y, z) = (−0.91, −0.06, 0.42), and the shear in a plane that contains the field. The hydrostatic coefficient, which is the polarisation that an equal pressure on all sides gives, is 1.4 pC/N in size.", "A comparison in PBEsol, with a U of 2.4 eV on V, without dispersion forces, on the crystal relaxed again, gave no result. One of its runs stopped before its end. That relaxation, and any run in PBEsol with phonons or Berry phases, count in this record's times, but not in its values.", "The remaining notes are on the crystal's structure and ground state.", "The crystal's relaxation began in space group C2 with 10 atoms in the primitive cell, and didn't keep that symmetry.", "The magnetic order is undecided, since an order that lay near or below parallel spins in rougher runs has no final run on this structure."]}, "run_times": {"this_property": ["r²SCAN+rVV10 finite-difference Γ-point phonons with their ground state (10 atoms, 180 k-points, spin-polarised): 44 min on 16 vCPUs (AMD EPYC).", "r²SCAN+rVV10 single point with Berry-phase polarisation, 74 runs (10 atoms, spin-polarised): from 1.9 min (6×6×6 k-mesh) to 5.5 min (7×7×7 k-mesh) on 16 vCPUs, summing to 3.5 h.", "HSE06 single point (10 atoms, 48 k-points, spin-polarised): 2.5 min on 16 vCPUs (Intel Xeon).", "HSE06 DFPT permittivity and Born charges with their ground state (10 atoms, 48 k-points, 6×6×6 k-mesh for the field's response in a reduced basis, 2×2×2 k-mesh for the exact exchange in that response, spin-polarised): 69 min on 32 vCPUs (AMD EPYC).", "PBEsol+U single point, 4 runs (spin-polarised): from 22 s (10 atoms, 180 k-points) to 2.5 min (40 atoms, 72 k-points) on 16 vCPUs (AMD EPYC), summing to 3.9 min.", "PBEsol+U search for the lowest filling of the orbitals (40 atoms, 6 k-points, spin-polarised, light settings): 2.2 min on 16 vCPUs (AMD EPYC).", "PBEsol+U relaxation, 2 runs (40 atoms, spin-polarised): 2.5 min (48 k-points, 2 steps) and 3.6 min (24 k-points, 9 steps) on 16 vCPUs (AMD EPYC).", "PBEsol+U single point with band energies, 3 runs (10 atoms, 180 k-points, spin-polarised): from 23 s (bands at 15 k-points) to 55 s (bands at 316 k-points) on 16 vCPUs (AMD EPYC), summing to 1.8 min.", "PBEsol+U DFPT Γ-point phonons, permittivity and Born charges with their ground state, stopped by an error (10 atoms, 180 k-points, spin-polarised): 2.0 h on 16 vCPUs (Intel Xeon).", "Together these used 141 vCPU-hours."]}}